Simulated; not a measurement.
{"formula": "YMg7Zn5", "space_group": "Imm2", "property": "orbital make-up of the electronic states", "method": {"name": "r²SCAN, with Löwdin's projections of the states", "program": "our DFT code", "known_error": "In our tests on 61 crystals, our DFT code and VASP agreed within 0.05 eV on a centre and 1 point on a share nine times in ten, but another choice of orbitals often changes a share by 10 to 60% of itself, and typically moves a centre by 0.1 eV, or by 0.3 for an early metal's d and 0.7 for a metal's p."}, "notes": ["Our DFT code projects the states on free atoms' orbitals, made orthogonal by Löwdin's method, and our own script averages over energy, so counts and shares are approximate.", "A shell's centre is the mean energy of the middle 80% of its filled states, over all its element's atoms, and its marks are the means around their 10% and 90% points. Its count includes its share of the bonds, so a formally empty shell has one too.", "In our tests against measurement (in arXiv:1505.05245 and arXiv:2007.11150), r²SCAN put the d states of Zn and Cd 1.6 to 3.2 eV too high.", "Energies are from the Fermi level, and states are counted down to −17 eV. A shell may have gaps between its marks, so its centre is a mean and needn't be a level. Weight in a distant band can pull a mark far out, and the centre too.", "Densities of states are of both spins, and are converged to about 5%, except beside narrow peaks and in dips. Those at the Fermi level are averaged over about 0.1 eV, so beside a steep edge they take in its tail.", "The d shell of Y is wide enough to take in part of the neighbours' states, so its weight in the filled states and at the Fermi level can be too high."], "caution": "Some of these results are doubtful; see the notes after them.", "structure": {"cell": {"a": 5.395, "b": 9.5, "c": 9.617}, "sites": [["Y", "2a", 0, 0, 0], ["Mg", "2a", 0, 0, 0.3405], ["Mg", "2a", 0, 0, 0.647], ["Mg", "2b", 0, 0.5, 0.2733], ["Mg", "4d", 0, 0.2949, 0.4966], ["Mg", "4d", 0, 0.3472, 0.9903], ["Zn", "2b", 0, 0.5, 0.709], ["Zn", "8e", 0.2502, 0.2439, 0.2439]], "relaxed_in": "r²SCAN", "starting_structure": "a calculated one from the Alexandria database"}, "values": {"filled_shells": {"Y 4d": {"electrons_per_atom": 3.0, "centre_eV": -1.5, "lower_mark_eV": -4.6, "upper_mark_eV": -0.3}, "Zn 3d": {"electrons_per_atom": 10.0, "centre_eV": -7.64, "lower_mark_eV": -8.0, "upper_mark_eV": -7.3}}, "states_at_the_fermi_level_per_eV_per_atom": 0.28, "mean_states_per_eV_per_atom_in_ranges_from_the_fermi_level": {"−1.5 to 0 eV": 0.38, "−0.3 to 0 eV": 0.26, "0 to 0.3 eV": 0.28, "0 to 1.5 eV": 0.35}, "shares_at_the_fermi_level_percent": {"Y 4d": 24, "Zn 3d": 1, "the rest": 75}, "states_at_the_fermi_level_per_eV_per_atom_of_its_element": {"Y 4d": 0.86, "Zn 3d": 0.005}}, "ground_state": {"method": "r²SCAN", "program": "our DFT code", "energy_above_hull_meV_per_atom": 11, "magnetic_order": "none"}, "notes_on_the_results": {"notes": ["Within 1.5 eV of the Fermi level the density of states, per eV and atom and averaged over about 0.1 eV, is highest (0.55) at +1.45 eV. Within 1.5 eV of the Fermi level it is lowest (0.25) at −0.10 eV.", "The rest of the states lies in shells that aren't named, such as most elements' outer s, or in no orbital, as between the atoms. At the Fermi level it is so large that the named shells are a poor description. Most metals' empty p shells aren't projected on, so their neighbours' counts and shares take in part of that weight."]}, "run_times": {"this_property": ["Our DFT code, r²SCAN single point with density of states (13 atoms, 8×8×8 k-mesh, 14×14×14 k-mesh for the density of states): 1.8 min on 16 vCPUs (AMD EPYC)."]}}